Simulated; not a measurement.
{"formula": "ScRh3C", "space_group": "Pm-3m", "property": "surface energy and work function", "of": {"face": "(1 1 1)", "termination": "half a plane of C, with ScRh3 at 1.18 Å beneath it as cut"}, "method": {"name": "r²SCAN on a slab", "program": "dft", "known_error": "In our r²SCAN tests, work functions were 0.2 eV too low on average and up to 0.7 (37 faces of 16 crystals), and five elements' mean surface energies within 21% of measurement; compounds' are untested."}, "notes": ["The surface stress is rough: in our test on one face of a metal, it went from 0.8 to 1.9 N/m with the mesh and the thickness.", "The cut leaves half of one plane on each side, and a face that ends in a whole plane can have very different values.", "The cut breaks 20.9 Rh–Rh (2.88 Å), 20.9 Sc–Rh (2.88 Å) and 10.5 Rh–C (2.03 Å) bonds per nm², for the two new faces together.", "The slab is bare and stoichiometric. A learned potential (PET-OMat) chose its cut and starting positions, from which r²SCAN relaxed it. A reconstruction may have been missed, and no other thickness was tried."], "values": {"surface_energy_J_per_m2": 1.99, "work_function_eV": 4.95, "tensile_surface_stress_averaged_over_directions_N_per_m": 1.8, "outer_atoms_move_out_from_slab_middle_A": {"C": -0.23}}, "structure": {"cell": {"a": 4.069}, "sites": [["Sc", "1a", 0, 0, 0], ["Rh", "3c", 0, 0.5, 0.5], ["C", "1b", 0.5, 0.5, 0.5]], "relaxed_in": "r²SCAN", "starting_structure": "a calculated one from the Materials Project", "slab": {"atoms": 60, "thickness_A": 14.1, "surface_cell": {"a": 5.75, "b": 9.97, "gamma": 90.0}}}, "ground_state": {"method": "r²SCAN", "program": "dft", "energy_above_hull_meV_per_atom": 75, "magnetic_order": "none"}, "notes_on_the_results": {"notes": ["Another cut of this face gives 2.1 J/m², as the mean of its two sides."]}, "run_times": {"this_property": ["The learned potential PET-OMat, first guess at the structure, which DFT may not use (5 atoms): 6 s on 4 vCPUs (Intel Xeon).", "The learned potential PET-OMat, screening and relaxations of candidate slabs, 3 runs (at most 112 atoms): from 40 s (1 face) to 2.4 min (7 faces) on 16 vCPUs (AMD EPYC), summing to 4.0 min.", "r²SCAN relaxation in a fixed cell, 5 runs (cell with vacuum): from 22 s (20 atoms, 81 k-points, 6 steps) to 93 s (60 atoms, 28 k-points, 6 steps) on 16 vCPUs (AMD EPYC), summing to 4.1 min.", "r²SCAN single point, 7 runs: from 17 s (20 atoms, 196 k-points, cell with vacuum) to 93 s (60 atoms, 60 k-points, cell with vacuum) on 16 vCPUs (AMD EPYC), summing to 4.9 min.", "r²SCAN single point, 3 runs (5 atoms): from 13 s (3,136 k-points) to 31 s (3,220 k-points) on 4 vCPUs (AMD EPYC), summing to 72 s.", "Together these used 3.6 vCPU-hours.", "These runs were for 5 cuts of its faces together."]}}